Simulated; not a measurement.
{"formula": "C12H10BiCl3N2", "space_group": "P-1", "property": "orbital make-up of the electronic states", "method": {"name": "r²SCAN+rVV10, with Löwdin's projections of the states", "program": "our DFT code", "known_error": "In our tests on 61 crystals, our DFT code and VASP agreed within 0.05 eV on a centre and 1 point on a share nine times in ten, but another choice of orbitals often changes a share by 10 to 60% of itself, and typically moves a centre by 0.1 eV, or by 0.3 for an early metal's d and 0.7 for a metal's p."}, "notes": ["Our DFT code projects the states on free atoms' orbitals, made orthogonal by Löwdin's method, and our own script averages over energy, so counts and shares are approximate.", "A shell's centre is the mean energy of the middle 80% of its filled states, over all its element's atoms, and its marks are the means around their 10% and 90% points. Its count includes its share of the bonds, so a formally empty shell has one too.", "Energies are from the valence-band top, and states are counted down to −12 eV, or −17 for Bi 6s. A shell may have gaps between its marks, so its centre is a mean and needn't be a level. Weight in a distant band can pull a mark far out, and the centre too.", "The shares of the highest filled and the lowest empty state are means over any states that are degenerate with them. Those within 0.3 eV can differ, since a flatter band nearby can outweigh that state.", "The rest of the states lies in shells that aren't named, such as most elements' outer s, or in no orbital, as between the atoms.", "These states are calculated without spin–orbit coupling, which would split Bi 6p."], "caution": "Some of these results are doubtful; see the notes after them.", "structure": {"cell": {"a": 8.786, "b": 9.181, "c": 9.752, "alpha": 75.25, "beta": 64.61, "gamma": 73.96}, "sites": [["N", "2i", 0.1056, 0.1509, 0.2017], ["N", "2i", 0.2573, 0.2231, 0.7334], ["H", "2i", 0.0508, 0.6669, 0.8769], ["H", "2i", 0.1043, 0.5291, 0.1122], ["H", "2i", 0.1533, 0.396, 0.5976], ["H", "2i", 0.27, 0.983, 0.2851], ["H", "2i", 0.3023, 0.5895, 0.5982], ["H", "2i", 0.327, 0.5934, 0.1438], ["H", "2i", 0.3748, 0.0637, 0.8676], ["H", "2i", 0.4367, 0.1603, 0.2824], ["H", "2i", 0.4639, 0.76, 0.1228], ["H", "2i", 0.4762, 0.6626, 0.6869], ["C", "2i", 0.0592, 0.3007, 0.1555], ["C", "2i", 0.1454, 0.4085, 0.1499], ["C", "2i", 0.2398, 0.1046, 0.2444], ["C", "2i", 0.2391, 0.3668, 0.6583], ["C", "2i", 0.2846, 0.3624, 0.1961], ["C", "2i", 0.3228, 0.4737, 0.6589], ["C", "2i", 0.3318, 0.2051, 0.2434], ["C", "2i", 0.3639, 0.1812, 0.8085], ["C", "2i", 0.3689, 0.4783, 0.1954], ["C", "2i", 0.4318, 0.4327, 0.7392], ["C", "2i", 0.4531, 0.2805, 0.8137], ["C", "2i", 0.4858, 0.4519, 0.2579], ["Bi", "2i", 0.0767, 0.0388, 0.7574], ["Cl", "2i", 0.0584, 0.7609, 0.4166], ["Cl", "2i", 0.1979, 0.8308, 0.9813], ["Cl", "2i", 0.3284, 0.8968, 0.5516]], "relaxed_in": "r²SCAN+rVV10", "starting_structure": "a measured one from the Crystallography Open Database"}, "values": {"filled_shells": {"N 2p": {"electrons_per_atom": 3.6, "centre_eV": -4.45, "lower_mark_eV": -10.0, "upper_mark_eV": -1.0}, "H 1s": {"electrons_per_atom": 0.7, "centre_eV": -5.75, "lower_mark_eV": -9.9, "upper_mark_eV": -3.0}, "C 2p": {"electrons_per_atom": 2.8, "centre_eV": -4.84, "lower_mark_eV": -9.7, "upper_mark_eV": -1.0}, "Bi 6s": {"electrons_per_atom": 2.0, "centre_eV": -8.68, "lower_mark_eV": -12.7, "upper_mark_eV": -0.8}, "Bi 6p": {"electrons_per_atom": 1.5, "centre_eV": -3.09, "lower_mark_eV": -5.0, "upper_mark_eV": -2.4}, "Cl 3p": {"electrons_per_atom": 5.5, "centre_eV": -1.61, "lower_mark_eV": -3.2, "upper_mark_eV": -0.7}}, "shares_within_0.3_eV_of_the_valence_band_top_percent": {"Cl 3p": 36, "C 2p": 33, "N 2p": 16, "Bi 6s": 9, "H 1s": 1, "Bi 6p": 1, "the rest": 4}, "shares_within_0.3_eV_of_the_conduction_band_bottom_percent": {"C 2p": 76, "N 2p": 19, "Bi 6p": 1, "Cl 3p": 1, "the rest": 3}, "shares_of_the_highest_filled_state_percent": {"C 2p": 46, "Cl 3p": 32, "N 2p": 12, "Bi 6s": 7, "H 1s": 1, "the rest": 2}, "shares_of_the_lowest_empty_state_percent": {"C 2p": 76, "N 2p": 20, "the rest": 3}}, "ground_state": {"method": "r²SCAN+rVV10", "program": "our DFT code", "energy_above_hull_meV_per_atom": 211, "magnetic_order": "none"}, "notes_on_the_results": {"notes": ["What a shell has below the lowest energy that is counted, as in the 2s bands of N, O and F, is left out, so its count can be short. That limit may run through a band here, so the marks and centres of N 2p may depend on it.", "The remaining notes are on the crystal's structure and ground state.", "Spin–orbit coupling narrows the gap in r²SCAN+rVV10 little, if at all. In our tests on such compounds of Pb, Bi or Po, that gap was typically 20 to 30% narrower than HSE06's, which may itself be too wide."]}, "run_times": {"this_property": ["Our DFT code, r²SCAN+rVV10 single point with density of states (56 atoms, 36 k-points, 7×7×7 k-mesh for the density of states): 3.1 min on 16 vCPUs (AMD EPYC)."]}}